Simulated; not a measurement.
{"formula": "CuSnF5", "space_group": "C2/c", "property": "dielectric response", "method": {"name": "r²SCAN perturbation theory, at 0 K", "program": "dft", "known_error": "In our tests against measurements, in r²SCAN, electronic permittivities were typically 5% off (81 crystals)."}, "notes": ["The values leave out spin–orbit coupling.", "The remaining notes are on the crystal's structure and ground state.", "r²SCAN puts Cu's and Ag's filled d levels too high, so such a compound's gap is typically 1 to 2 eV too narrow, and can close."], "caution": "Some of these results are doubtful; see the notes after them.", "structure": {"cell": {"a": 8.682, "b": 6.69, "c": 8.032, "beta": 117.47}, "sites": [["Cu", "4e", 0, 0.503, 0.25], ["Sn", "4a", 0, 0, 0], ["F", "4e", 0, 0.9272, 0.25], ["F", "8f", 0.0408, 0.2813, 0.4671], ["F", "8f", 0.2479, 0.4447, 0.8627]], "relaxed_in": "r²SCAN", "starting_structure": "a calculated one from the Alexandria database"}, "values": {"static_permittivity": null, "electronic_permittivity": null, "ionic_permittivity": null, "refractive_index": null, "principal_refractive_indices": null, "birefringence": null, "reflectance_below_the_gap": null, "electronic_polarisability_Å3_per_formula_unit": null, "static_permittivity_tensor": null, "electronic_permittivity_tensor": null, "born_charges_e": null, "infrared_active_frequencies_cm-1": null, "permittivity_that_each_adds": null, "other_optical_frequencies_cm-1": null, "highest_polar_longitudinal_frequency_cm-1": null}, "ground_state": {"method": "r²SCAN", "program": "dft", "energy_above_hull_meV_per_atom": 95, "magnetic_order": "none"}, "notes_on_the_results": {"notes": ["The k-mesh may be coarse for the vibrations. It wasn't refined further, since a small error in their forces would change the static permittivity by under 4%.", "The numbers that follow are only as calculated, and are too unsure to count as results. In r²SCAN the gap is only 0.10 eV, just under our limit of 0.1 eV, below which the response to a field may not be converged.", "Electronic permittivity ε∞, with the ions held: 12.63 along b, and from 7.01 to 10.90 in the plane of a and c, with a mean of 10.18. Well below the gap and above the vibrations, the mean gives a refractive index of 3.190, and the birefringence is 0.905. The least direct gap is only 0.12 eV in r²SCAN, whose gaps are usually too narrow, so the electronic permittivity and the figures that grow with it may be too large. In our tests r²SCAN's ε∞ was 7% above measurement in GaAs, but 29% in Cu₂O, whose band edge has d states.", "Born charges in e, as means over directions: Cu +0.86 (principal values +0.54, +0.59 and +1.46), Sn +3.77 (principal values +2.88, +3.81 and +4.64), F1 −1.35 (principal values −2.36, −1.04 and −0.66), F2 −0.72 (principal values −1.16, −0.80 and −0.20), F3 −0.92 (principal values −1.54, −0.68 and −0.56).", "Static permittivity, with the ions free and the cell held: 17.7 along b, and from 9.38 to 16.9 in the plane of a and c, with a mean of 14.6. Of the 4.47 that the ions add to the mean permittivity, 1.10 comes from the vibration at 142 cm⁻¹ (kinetic energy 69% F and 30% Sn), 0.97 from that at 83 cm⁻¹ (45% F, 42% Cu and 13% Sn) and 0.48 from that at 47 cm⁻¹ (37% Sn, 33% Cu and 30% F). The polar vibrations' mean frequency, weighted by what each adds and taken over inverse squares, is 100 cm⁻¹.", "Optical vibrations at Γ, without the longitudinal shift, run from 18 to 570 cm⁻¹, and number 39. The lowest optical vibration's kinetic energy is 92% F, and the highest one's 84% F and 14% Sn. With the field that a long polar wave brings, the highest frequency in any direction is 588 cm⁻¹.", "The lowest frequency is too near zero to tell whether the crystal would distort, since for such a vibration a real one under 20 cm⁻¹ can't be told from an imaginary one."]}, "run_times": {"this_property": ["r²SCAN DFPT Γ-point phonons, permittivity and Born charges with their ground state (14 atoms, 192 k-points, 256-point k-mesh for the field's response in a reduced basis): 20 min on 16 vCPUs (AMD EPYC).", "r²SCAN DFPT permittivity and Born charges with their ground state (14 atoms, 720 k-points, 5,184-point k-mesh for the field's response in a reduced basis): 29 min on 32 vCPUs (AMD EPYC).", "Together these used 21 vCPU-hours."]}}